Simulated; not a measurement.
{"formula": "Hf2InC", "space_group": "P6_3/mmc", "property": "sound speeds, the Debye temperature, and rough estimates of the thermal conductivity", "method": {"name": "Christoffel's equation for sound, starting from the crystal as relaxed in optB88-vdW", "program": "VASP 6.6.1", "run_in": "optB88-vdW", "by_quantity": ["Debye temperature, longitudinal speed of sound, transverse speed of sound: optB88-vdW, from the elastic constants"], "in_general": "The elastic constants, from strained cells in the ground state's own method, give the speeds and the Debye temperature. Cahill's model gives the conductivity of a glass, and Slack's formula a rough one for the crystal, with no scattering calculated and the anharmonicity guessed from Poisson's ratio. In our test on 51 measured crystals, with r²SCAN's elastic constants, Slack's was typically off by a factor of 2.6, either way. The ground state's own program gives the stresses. Our own scripts fit the elastic constants to them, and apply the published formulas."}, "structure": {"cell": {"a": 3.324, "c": 14.793}, "sites": [["Hf", "4f", "1/3", "2/3", 0.5825], ["In", "2c", "1/3", "2/3", 0.25], ["C", "2a", 0, 0, 0]], "relaxed_in": "optB88-vdW", "starting_structure": "a calculated one from the Materials Project"}, "values": {"longitudinal_sound_speed_of_a_polycrystal_in_km/s": 4.76, "shear_sound_speed_of_a_polycrystal_in_km/s": 2.85, "Debye_mean_of_the_sound_speeds_in_km/s": 3.15, "highest_sound_speed_in_any_direction_in_km/s": 4.94, "lowest_sound_speed_in_any_direction_in_km/s": 2.68, "acoustic_impedance_of_a_polycrystal_in_MRayl": 54.0, "Debye_temperature_from_the_elastic_constants_in_K": 360, "least_lattice_thermal_conductivity_at_300_K_by_Cahill's_model_in_W/(m_K)": 0.79, "lattice_thermal_conductivity_at_300_K_by_Slack's_formula_in_W/(m_K)": null}, "notes_on_the_results": {"notes": ["Sound, from the elastic constants by VASP's optB88-vdW: in a polycrystal 4.76 km/s lengthwise and 2.85 in shear, from a bulk modulus of 134 GPa, a shear modulus of 92.3 GPa and a density of 11.35 g/cm³. Its acoustic impedance is 54.0 MRayl.", "The three waves' speeds in km/s are 4.94, 3.02 and 2.68 along a; 4.64, 2.68 and 2.68 along c. Over all directions they range from 2.68 to 4.94.", "Debye temperature: 360 K, from a mean speed of 3.15 km/s, which is over the single crystal's directions and weights the slowest waves most.", "Cahill's model gives 0.79 W/(m K) at 300 K for the conductivity that its lattice would have as a glass, which is roughly the least that it could have.", "In optB88-vdW it is a metal, whose electrons carry and scatter heat, so Slack's estimate is left out."]}, "run_times": {"this_calculation": ["The learned potential PET-OMat, finite-difference Hessian to precondition DFT's relaxation, 4 runs (8 atoms): 10 s each on 4 vCPUs (AMD EPYC), summing to 40 s.", "VASP, optB88-vdW relaxation in a fixed cell for the elastic constants, 4 runs (8 atoms, 2,000 k-points, 3 steps): 8.0 to 44 min each on 16 vCPUs, summing to 86 min.", "Together these used 23 vCPU-hours."]}}